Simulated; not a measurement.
{"formula": "Ag2(BF4)F2", "space_group": "Pmc2_1", "property": "plasma frequency and Fermi velocity", "method": {"name": "r²SCAN", "program": "The DFT code and BoltzTraP2 26.3.1", "known_error": "In our tests on 28 metals, its plasma frequencies missed the measured ones by 13% in the median and were mostly too high, most of all in the magnets Fe and FeSn, at 1.7 and 2.6 times the measured."}, "notes": ["BoltzTraP2 interpolated the bands from 1010 irreducible k-points. The sums over the Fermi surface are at 300 K, without spin–orbit coupling. The plasma frequency is Drude's, unscreened. All electrons are taken to have one mean free path λ, which isn't calculated. Correlations that make electrons heavier are left out.", "These are the figures of the magnetic order that is given, and can change much with that order.", "The remaining notes are on the crystal's structure and ground state.", "Without a U, r²SCAN can turn an insulating oxide or halide with moments into a metal.", "r²SCAN can give a metal moments that are too large, or that the real one lacks, and can choose the wrong order."], "caution": "Some of these results are doubtful; see the notes after them.", "structure": {"cell": {"a": 5.13, "b": 7.777, "c": 6.671}, "sites": [["Ag", "2a", 0, 0.129, 0], ["Ag", "2a", 0, 0.37, 0.4456], ["B", "2b", 0.5, 0.1906, 0.6124], ["F", "2a", 0, 0.1073, 0.3374], ["F", "2a", 0, 0.392, 0.1025], ["F", "2b", 0.5, 0.0162, 0.5738], ["F", "2b", 0.5, 0.2882, 0.436], ["F", "4c", 0.2755, 0.2374, 0.7239]], "relaxed_in": "r²SCAN", "starting_structure": "a calculated one from the Alexandria database"}, "values": {"plasma_frequency_eV": 0.87, "rms_fermi_velocity_1e5_m_per_s": 1.35, "resistivity_times_mean_free_path_1e-16_ohm_m2": 97.7, "lowest_plasma_frequency_eV": 0.19, "highest_plasma_frequency_eV": 1.15, "resistivity_times_mean_free_path_along_best_axis_1e-16_ohm_m2": 60.9, "resistivity_times_mean_free_path_along_worst_axis_1e-16_ohm_m2": null, "spin_polarisation_of_current_percent": -100}, "ground_state": {"method": "r²SCAN", "program": "dft", "energy_above_hull_meV_per_atom": 38, "magnetic_order": "ferromagnetic", "kind_of_order_is_decided_in_this_method": false}, "notes_on_the_results": {"notes": ["The plasma frequency is 1.15 eV along b, 0.96 along c and 0.19 along a, with a root mean square of 0.87.", "The resistivity times λ is 60.9 × 10⁻¹⁶ Ω m² along b, 74.2 along c and 1300 along a, with a harmonic mean of 97.7. A product of over 999 isn't given as a value, since it is only rough, and the k-mesh's noise can make it far too low.", "The mean plasma frequency is 0.00 eV for the majority spin and 0.87 eV for the minority spin, which add in squares. In these sums the two spins have 0.00 and 0.23 states per eV and atom. With one relaxation time, the current's spin polarisation is 100%, in favour of the minority spin.", "A plasma frequency under 0.2 eV may be mostly the k-mesh's noise.", "In this method it has few carriers, whose number rests on a slight overlap of the bands, so these figures are only rough.", "The remaining notes are on the crystal's structure and ground state.", "The crystal's relaxation began in space group P1 with 18 atoms in the primitive cell, and ended within 0.03 Å of the higher symmetry of space group Pmc2_1.", "The magnetic order is undecided, since the lowest states are too close to rank with confidence."]}, "run_times": {"this_property": ["r²SCAN single point with band energies, 7 runs (18 atoms, 360 k-points, spin-polarised): from 96 s (bands at 136 k-points) to 2.5 min (bands at 337 k-points) on 16 vCPUs (AMD EPYC), summing to 14 min.", "BoltzTraP2, band interpolation and Boltzmann transport, 3 runs (18 atoms, 6 bands): from 3 s (136 irreducible k-points) to 6 s (1,010 irreducible k-points) on 4 vCPUs (AMD EPYC), summing to 13 s.", "Together these used 3.7 vCPU-hours."]}}